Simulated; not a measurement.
{"formula": "LaZnPO", "space_group": "P4/nmm", "property": "elastic stiffness", "method": {"name": "r²SCAN, from the stresses under strains of about 1% with the atoms relaxed, at 0 K", "program": "dft", "known_error": "In our tests of r²SCAN on semiconductors and insulators without moments, the bulk modulus was typically 6% from the measured one (167 crystals), and the shear modulus 4%, mostly too high (57)."}, "notes": ["The constants are the independent ones, in Voigt's notation, with x along a and y in the plane of a and b.", "The first three moduli are a polycrystal's, as Hill's means of Reuss's and Voigt's bounds, and they give the sound speeds and the Debye temperature. The hydrostatic bulk modulus is a single crystal's, in the limit of zero pressure. The minimum conductivity is Cahill's estimate of what vibrations alone would carry in the same solid fully disordered, at high temperature, and isn't the crystal's.", "An elastically stable crystal can still have unstable vibrations."], "values": {"bulk_modulus_GPa": 80.1, "shear_modulus_GPa": 44.6, "young_modulus_GPa": 113, "poisson_ratio": 0.27, "elastically_stable": true, "elastic_constants_GPa": {"C11": 180, "C12": 40.6, "C13": 46.8, "C33": 109, "C44": 35.1, "C66": 49.8}, "density_g_per_cm3": 5.75, "hydrostatic_bulk_modulus_GPa": 78.3, "bulk_modulus_bounds_GPa": [78.3, 81.9], "shear_modulus_bounds_GPa": [43.0, 46.3], "universal_anisotropy_index": 0.43, "bulk_over_shear_modulus": 1.79, "young_moduli_along_x_y_z_GPa": [157, 157, 89.2], "linear_compressibilities_along_x_y_z_per_TPa": [3.17, 3.17, 6.45], "longitudinal_sound_speed_km_per_s": 4.93, "transverse_sound_speed_km_per_s": 2.79, "mean_sound_speed_km_per_s": 3.1, "debye_temperature_K": 351, "minimum_lattice_thermal_conductivity_W_per_m_K": 0.85}, "structure": {"origin_choice": 2, "cell": {"a": 4.028, "c": 8.94}, "sites": [["La", "2c", 0.25, 0.25, 0.3608], ["Zn", "2a", 0.75, 0.25, 0], ["P", "2c", 0.25, 0.25, 0.8388], ["O", "2b", 0.75, 0.25, 0.5]], "relaxed_in": "r²SCAN", "starting_structure": "a calculated one from the Materials Project"}, "ground_state": {"method": "r²SCAN", "program": "dft", "energy_above_hull_meV_per_atom": 0, "magnetic_order": "none"}, "notes_on_the_results": {"notes": ["The remaining notes are on the crystal's structure and ground state.", "At its size, the gap in r²SCAN is typically 20 to 40% too narrow, by our tests, and can be under half the real one."]}, "run_times": {"this_property": ["r²SCAN relaxation in a fixed cell for the elastic constants, 5 runs (8 atoms, 384 k-points): from 5 s (1 step) to 16 s (3 steps) on 16 vCPUs, summing to 63 s."]}}